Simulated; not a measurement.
{"material": "amorphous In₉₅Ga₅ oxide", "nominal_atomic_percent": {"Ga": 2.0, "In": 38.0, "O": 60.0}, "how_its_cells_were_made": "The learned potential PET-MAD-S 1.6 cooled 6 melts of about 100 atoms (starting temperature 3300 to 3600 K) at 72 to 240 K/ps, with its pressure corrected to DFT's, to 45% of their starting temperature, and then to 300 K in a few ps. VASP, in r²SCAN+rVV10 without spin, then relaxed each glass's atoms and volume at 0 K. Springs kept the hot anions from pairing. So fast a quench leaves more disorder than a real glass has, and the composition may really crystallise or unmix.", "cell": "Number 6 of 6. One cell's values scatter about the glass's.", "atoms_in_the_cell": {"Ga": 2, "In": 38, "O": 60}, "structure": {"method": "A learned potential's quench, last relaxed in r²SCAN+rVV10 by our DFT code.", "cubic_cell_side_angstrom": 11.038, "positions_angstrom": {"Ga": [[6.5, 2.64, 2.78], [4.36, 0.25, 2.24]], "In": [[9.5, 0.83, 2.95], [6.07, 0.82, 5.16], [8.75, 3.54, 4.98], [5.08, 5.66, 10.9], [5.22, 2.52, 10.58], [7.23, 5.63, 8.13], [9.63, 0.62, 9.47], [3.18, 4.56, 2.37], [5.08, 4.65, 5.48], [6.56, 10.26, 0.52], [9.2, 8.25, 8.39], [2.46, 1.13, 4.49], [1.1, 0.16, 1.05], [2.35, 6.73, 4.85], [3.6, 10.96, 10.08], [8.11, 3.91, 0.0], [2.13, 3.48, 10.41], [8.08, 9.02, 3.56], [6.17, 8.16, 5.91], [10.27, 6.41, 2.6], [3.57, 1.83, 7.45], [0.51, 9.18, 4.12], [3.15, 9.67, 6.45], [6.49, 10.38, 8.35], [1.11, 9.39, 8.99], [2.28, 7.55, 0.83], [9.94, 3.6, 8.15], [9.68, 9.02, 0.78], [9.27, 10.97, 6.49], [10.11, 6.46, 5.65], [4.41, 7.91, 8.94], [6.82, 2.52, 7.98], [0.19, 3.48, 2.27], [4.46, 8.01, 3.13], [1.17, 3.86, 5.28], [7.26, 5.91, 2.81], [1.79, 6.16, 8.17], [10.4, 6.08, 10.44]], "O": [[0.24, 7.36, 8.94], [8.68, 6.74, 7.08], [3.97, 8.16, 5.16], [0.8, 7.65, 5.85], [3.62, 3.13, 9.08], [7.86, 10.57, 9.93], [8.91, 5.07, 9.38], [4.15, 3.9, 0.65], [7.98, 3.87, 6.92], [8.97, 7.77, 10.34], [0.21, 7.31, 0.93], [6.03, 6.77, 9.43], [5.84, 6.17, 6.62], [1.56, 10.45, 5.29], [6.42, 7.45, 3.87], [10.12, 1.56, 7.59], [2.29, 9.43, 10.88], [8.5, 7.57, 1.99], [7.76, 1.83, 3.96], [8.21, 10.38, 1.84], [2.6, 0.18, 2.61], [10.5, 4.46, 6.3], [2.11, 3.02, 3.44], [5.22, 9.53, 10.05], [6.95, 2.44, 1.04], [2.6, 8.19, 7.92], [0.64, 4.52, 9.24], [2.61, 10.92, 8.24], [3.12, 6.44, 9.99], [3.89, 5.51, 4.03], [7.83, 9.25, 7.14], [10.41, 2.63, 4.05], [10.84, 10.38, 10.55], [10.62, 1.68, 1.39], [6.35, 3.96, 9.5], [5.09, 1.54, 3.34], [4.09, 0.44, 5.77], [1.54, 4.57, 1.06], [2.47, 5.25, 6.43], [10.91, 10.02, 2.28], [4.08, 6.65, 1.52], [5.28, 2.81, 6.4], [5.21, 9.65, 2.1], [7.34, 0.83, 6.88], [10.37, 9.94, 7.98], [6.81, 5.27, 0.95], [4.92, 0.71, 0.54], [9.56, 10.52, 4.55], [0.76, 5.43, 3.77], [5.08, 9.2, 7.37], [8.65, 2.43, 9.6], [8.92, 5.39, 4.04], [6.41, 4.18, 3.8], [6.6, 9.9, 4.72], [9.78, 4.76, 1.18], [2.2, 8.01, 3.01], [2.2, 1.4, 10.83], [2.0, 2.25, 6.18], [9.87, 7.91, 4.13], [5.34, 1.12, 8.84]]}}, "density": {"method": "The volume that VASP's r²SCAN+rVV10 gave after the learned potential's quench.", "known_error": "It was 4% from the measured density (root mean square) in 45 oxide glasses and dense films.", "g_per_cm3": 6.75}, "thermal_conductivity": {"method": "Calculated by the harmonic theory of Allen and Feldman, in r²SCAN+rVV10 without spin, by our plane-wave PAW DFT code. That relaxed the cell's atoms again at its volume, to 0.003 eV/Å, and found its force constants by perturbation theory, at 500 eV and Γ. They were interpolated to 4×4×4 wavevectors, with the long-ranged forces of the Born charges. A mode's diffusivity sums its couplings to the others by the heat flux, and we gave that sum's delta function a Gaussian's standard deviation of 0.97 meV, which is four spacings of the lower half of the modes. The modes have Bose–Einstein statistics, and the structure is frozen at every temperature. Anharmonicity, the long free paths of sound waves, any electrons' heat and a film's interfaces are left out.", "known_error": "It usually reads low, and it failed its check on films. For about 55 bulk oxide glasses at room temperature, it gave a median 0.8 of the measured value, and 0.65 to 1.1 for eight in ten. About a quarter of those were measured as diffusivities, which we multiplied by our own heat capacities. For 19 oxide and nitride films the median was 0.8 too, but that range was 0.5 to 1.6, and it predicted the changes between one laboratory's films no better than assuming none. In–Zn and In–Ga–Zn oxides read 0.45 to 0.75, and no oxide of Hf or Zr could be checked. Other temperatures are nearly unchecked, and the cold values can be much lower still, as Si₃N₄'s was at 100 K.", "at_300_k_w_per_m_k": 0.774, "along_x_y_and_z_at_300_k_w_per_m_k": [0.737, 0.8, 0.785], "by_temperature_w_per_m_k": {"100 K": 0.442, "150 K": 0.577, "200 K": 0.669, "250 K": 0.731, "300 K": 0.774, "400 K": 0.825, "500 K": 0.852, "600 K": 0.867}}, "dielectric_response": {"method": "Perturbation theory in r²SCAN+rVV10 by our DFT code, on a shifted 2×2×2 mesh, with the ions' part from the harmonic modes at Γ. One soft mode can dominate that part in a cell.", "known_error": "These weren't themselves checked against measurements. In 356 oxide cells both constants were a median 2% above those of a method in VASP, whose static constant erred by about 25% against measured oxides. That one was 1.6 to 1.8 times too high for five of nine films with much La or Zr, and only 0.4 to 0.6 of the four highest measured constants, those of Nb₂O₅, SrTa₂O₆, LaLuO₃ and a bismuth borate.", "electronic_dielectric_constant": 4.48, "static_dielectric_constant": 16.8, "mean_born_charges_e": {"Ga": 2.74, "In": 3.25, "O": -2.15}}, "notes_on_the_results": {"remarks": ["3 of the 6 melts showed Bragg peaks at first, and ended amorphous only when cooled again, faster."]}, "run_times": ["r²SCAN+rVV10 relaxation, perturbation theory with a field and Allen–Feldman sums in our DFT code (100 atoms): 733 s on 16 vCPUs (AMD EPYC)."]}